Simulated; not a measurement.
{"formula": "C28H32N6", "space_group": "P-1", "property": "spin–orbit splittings at the band edges", "method": {"name": "r²SCAN with spin–orbit coupling", "program": "dft", "known_error": "In our tests on 11 semiconductors with no atom heavier than tellurium, r²SCAN's split-off energies were typically 5% under the measured ones (in Carrier and Wei, arXiv:cond-mat/0403409), while its gaps are usually too narrow, and its spin splittings have had only one test against measurement (Sakano et al., arXiv:1205.3005)."}, "notes": ["The bands, and so the gap, were made self-consistent with spin–orbit coupling, with no atom moved.", "The crystal has an inversion, which with time reversal keeps every level twofold, so no band's spins are split.", "Coordinates of k are in the reciprocal axes of the conventional cell.", "The remaining notes are on the crystal's structure and ground state.", "In a crystal of molecules, the gap in r²SCAN+rVV10 was typically 35 to 45% narrower than by G₀W₀ in our tests."], "structure": {"cell": {"a": 6.132, "b": 9.138, "c": 11.513, "alpha": 101.73, "beta": 94.87, "gamma": 108.15}, "sites": [["C", "2i", 0.0029, 0.447, 0.1356], ["C", "2i", 0.0267, 0.9008, 0.7384], ["C", "2i", 0.0455, 0.1043, 0.6472], ["C", "2i", 0.0592, 0.333, 0.057], ["C", "2i", 0.1245, 0.5059, 0.4928], ["C", "2i", 0.1184, 0.7869, 0.0248], ["C", "2i", 0.1919, 0.2409, 0.6029], ["C", "2i", 0.1942, 0.9287, 0.3608], ["C", "2i", 0.2119, 0.1396, 0.2649], ["C", "2i", 0.2288, 0.5607, 0.8714], ["C", "2i", 0.2722, 0.5198, 0.61], ["C", "2i", 0.2949, 0.4338, 0.7921], ["C", "2i", 0.3251, 0.0525, 0.3167], ["C", "2i", 0.3441, 0.7859, 0.0252], ["H", "2i", 0.0822, 0.8791, 0.0873], ["H", "2i", 0.1209, 0.8357, 0.7786], ["H", "2i", 0.1239, 0.4042, 0.4231], ["H", "2i", 0.134, 0.5434, 0.2011], ["H", "2i", 0.1279, 0.2238, 0.5078], ["H", "2i", 0.2064, 0.6105, 0.4594], ["H", "2i", 0.2383, 0.3366, 0.0577], ["H", "2i", 0.2464, 0.3278, 0.8279], ["H", "2i", 0.2752, 0.8567, 0.4006], ["H", "2i", 0.283, 0.63, 0.673], ["H", "2i", 0.3052, 0.2348, 0.2263], ["H", "2i", 0.3722, 0.2402, 0.61], ["H", "2i", 0.4522, 0.5306, 0.5957], ["H", "2i", 0.4857, 0.4733, 0.798], ["H", "2i", 0.4875, 0.8767, 0.0885], ["H", "2i", 0.5108, 0.0767, 0.321], ["N", "2i", 0.1545, 0.0195, 0.6955], ["N", "2i", 0.1775, 0.3911, 0.6685], ["N", "2i", 0.3998, 0.6755, 0.95]], "relaxed_in": "r²SCAN+rVV10", "starting_structure": "a measured one from the Crystallography Open Database"}, "values": {"r²SCAN_gap_without_the_coupling_eV": 3.44, "r²SCAN_gap_with_the_coupling_eV": 3.44, "valence_top_at": "Γ", "conduction_bottom_at": "near k = (0.04, 0.21, −0.42)", "valence_spin_splitting_meV": 0, "valence_spin_splitting_coefficient_α_eV_Å": 0, "conduction_spin_splitting_meV": 0, "conduction_spin_splitting_coefficient_α_eV_Å": 0}, "ground_state": {"method": "r²SCAN+rVV10", "program": "dft", "energy_above_hull_meV_per_atom": 179, "magnetic_order": "none"}, "notes_on_the_results": {"notes": ["Without the coupling, neither edge is a threefold level that lies clear of the other bands, so no split-off energy is given."]}, "run_times": {"this_property": ["r²SCAN single point, 2 runs (66 atoms): 21 s (24 k-points) and 52 s (72 k-points) on 16 vCPUs (Intel Xeon).", "r²SCAN single point with band energies, 3 runs (66 atoms, 24 k-points): from 11 s (bands at 15 k-points) to 14 s (bands at 52 k-points) on 16 vCPUs (AMD EPYC), summing to 39 s.", "r²SCAN+SOC single point with band energies (66 atoms, 24 k-points, with a search for the band edges over many further k-points): 18 s on 16 vCPUs (AMD EPYC).", "Together these used 35 vCPU-minutes."]}}